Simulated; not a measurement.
{"material": "amorphous SiO₂/largely crystalline HfO₂ with an oxide layer of 50% Po and 50% Y, at 3.6×10¹⁴ cations/cm²", "family": "thinner and thicker dipole layers between amorphous silica and largely crystalline hafnia", "design": {"dopant": "Y", "codopant": "Po", "share": 50, "cations": 4}, "added_cations_1e14_per_cm2": {"Po": 1.81, "Y": 1.81}, "method": "Learned potentials made this structure. NEP89 quenched the two films, and PET-MAD relaxed them, and then, with every mass set to 25 u, melted the middle of the stack at 5000 K, held it at 3200 K for 4.5 ps, cooled it to 1400 K in 9 ps and then to 100 K, and relaxed it. r²SCAN at 500 eV (PAW, Γ point, dipole correction) then relaxed it for up to 12 steps, towards 0.12 eV/Å. Atoms tagged 0 stayed where the potentials put them, and those tagged 2 moved as one body. The undoped stacks' and crystalline oxides' values were calculated beforehand in the DFT code, with the same PAW files. A threshold shift is the vacuum step of a blank, which is the same stack with a layer of HfO₂, less this stack's. The blank's layer has as many cations as this one. What HSE06 adds to the blank is taken from a blank with eight. No cell was tested for whether bonds still join the silica to the hafnia.", "check_against_measurements": "At this dose the method failed its check. With La, Al and Y, mean shifts from the blank were 0.165 V off, where predicting no shift gives 0.166, though the three came out in the measured order. From the stack with no layer, which wasn't the check's zero, they were 0.05 V off. The measured values were interpolated or scaled from other doses, and the other elements and quantities are unchecked at this one. No measured shift was compared for Po. Measured with Y alone, in other stacks: −0.14 V for 0.1 nm of its oxide, and −0.22 V for 0.7 nm (Zheng et al., IEEE Transactions on Electron Devices, 2022).", "limits": "There is no silicon channel, gate metal or fixed charge, and the layer was put at the interface by hand. The potentials have no explicit long-range electrostatics. PET-MAD's energies favour large dipoles more than r²SCAN's do, so it probably exaggerates differences between layers. The slab's free faces can set its gap. The melt's height is fixed by an assumed volume for each oxide, which the added thickness mostly repeats.", "note": "This is one small glass. Its step scatters from glass to glass by 0.6 to 1.2 V, depending on the layer, so only the mean of many is a prediction. A state's shares are as the DFT code divides it among the atoms, and another division would give other shares.", "zero_of_the_shifts": "The blank only adds HfO₂ to HfO₂, which should shift nothing, yet its vacuum step lies 0.21 ± 0.05 V from that of the stack with no layer, for an unknown cause. So the zero of these shifts is unsure by about that much, and those from the blank were mostly more negative than the measured ones.", "threshold_shift_of_all_cells_V": {"mean": -0.517, "standard_error": 0.073, "cells": 127, "mean_from_the_stack_with_no_layer": -0.297}, "r2SCAN": {"vacuum_step_hafnia_less_silica_eV": -0.64, "slab_gap_eV": 2.062, "highest_filled_state_shares": {"Si": 0.0, "O": 0.95, "Hf": 0.04, "Y": 0.0, "Po": 0.0}, "lowest_empty_state_shares": {"Si": 0.04, "O": 0.45, "Hf": 0.0, "Y": 0.0, "Po": 0.51}, "threshold_shift_V": -1.185, "largest_force_left_eV_per_angstrom": 0.1, "dopants": {"Po": {"effective_coordination_number": 3.2, "oxygen_bond_angstrom": 2.039, "share_of_its_oxygens_on_Si": 1.0, "share_of_its_oxygens_on_Hf": 0.0}, "Y": {"effective_coordination_number": 4.87, "oxygen_bond_angstrom": 2.235, "share_of_its_oxygens_on_Si": 0.56, "share_of_its_oxygens_on_Hf": 0.44}}, "Si_O_Si_bridges": 38, "oxygens_on_one_Si": 20, "O_O_bonds": 0}, "structure_from_the_learned_potentials": {"cell_angstrom": [10.5, 10.5, 28.0], "elements": "Si O Si O O O O O O Si O O Si O O O Si O O O Si O O O Si O O O O O Si O Si Si Si Si Si Si O O O O O Si Si O O O Si O O Si O Si Si O O Si O Si O O O O Si O O O O O Si O O Hf O O O O O O O O Hf Hf O Hf O O Hf O O O O O O O O O Hf Hf Hf Hf Hf Hf Hf O Hf O O O O O Hf Hf Hf Hf O O O Hf O O O Hf O O O Hf O O O O O Hf Hf O O O O Hf O Hf O O O Y Po O O Po Y O O O O", "tags": "00101001100001000111111100000101000011100011011011010110011001000110111021122122111211212121211222121211122111121121221122221122221212211212122111111111111", "positions_angstrom": [[4.132, 8.754, 6.027], [2.688, 8.373, 5.326], [10.444, 9.751, 12.155], [7.721, 10.191, 6.389], [10.374, 8.352, 11.33], [3.812, 10.216, 6.635], [1.936, 1.716, 6.146], [3.479, 10.059, 10.207], [5.683, 9.21, 11.238], [5.612, 3.394, 6.739], [0.353, 2.418, 8.236], [10.269, 0.332, 6.742], [8.254, 7.881, 8.563], [9.273, 2.856, 10.409], [8.756, 3.938, 7.998], [3.432, 5.638, 8.446], [9.342, 2.672, 8.829], [4.85, 1.915, 10.314], [3.73, 8.442, 12.516], [2.402, 1.672, 11.196], [1.905, 1.594, 17.81], [7.217, 4.697, 10.25], [9.87, 0.65, 11.553], [1.32, 6.492, 10.058], [0.407, 1.832, 6.697], [3.043, 1.366, 8.415], [9.001, 9.326, 8.546], [4.945, 4.82, 6.316], [0.233, 7.231, 5.647], [4.701, 5.851, 13.62], [9.237, 6.753, 6.085], [3.712, 7.572, 9.964], [8.638, 3.799, 6.371], [2.546, 6.866, 9.07], [3.883, 5.871, 6.891], [1.753, 7.31, 6.173], [0.383, 6.766, 11.392], [6.984, 2.246, 13.506], [1.201, 6.345, 12.71], [9.83, 2.774, 5.87], [2.514, 5.866, 5.995], [5.71, 3.415, 8.343], [1.692, 1.334, 14.103], [2.376, 0.916, 12.681], [7.04, 8.724, 6.169], [6.161, 3.66, 13.108], [6.778, 1.807, 15.028], [8.46, 1.379, 8.351], [6.167, 5.274, 13.548], [1.553, 10.003, 12.436], [4.424, 7.41, 6.915], [7.924, 5.99, 11.02], [5.634, 8.903, 5.365], [8.132, 6.696, 15.249], [9.692, 2.276, 11.884], [9.16, 6.843, 7.708], [8.917, 5.226, 5.658], [3.421, 1.153, 10.002], [7.83, 7.271, 10.005], [3.354, 1.25, 6.847], [6.888, 8.104, 7.691], [9.518, 5.836, 11.298], [7.098, 3.296, 6.074], [4.581, 2.198, 6.335], [8.854, 0.055, 7.501], [9.864, 9.607, 13.662], [3.948, 0.673, 13.029], [1.863, 7.658, 7.792], [7.067, 6.097, 12.405], [6.977, 5.452, 14.988], [4.106, 8.767, 10.966], [8.114, 7.74, 5.423], [9.254, 1.57, 22.62], [6.759, 1.636, 17.062], [8.341, 6.443, 16.885], [6.444, 1.568, 22.67], [9.254, 5.073, 22.618], [0.168, 5.042, 18.827], [1.514, 3.319, 20.859], [4.01, 8.569, 22.621], [8.119, 8.531, 18.816], [7.96, 3.311, 17.068], [1.593, 8.486, 17.34], [0.049, 10.317, 22.247], [8.109, 5.07, 18.983], [4.219, 3.37, 18.532], [4.005, 1.575, 22.616], [0.055, 9.925, 16.665], [7.882, 1.57, 21.147], [7.968, 10.435, 17.043], [4.046, 6.818, 20.662], [2.493, 0.186, 17.182], [9.26, 8.571, 22.621], [5.437, 3.455, 16.923], [2.984, 6.895, 17.026], [4.002, 5.073, 22.622], [6.444, 5.068, 22.672], [4.039, 3.326, 20.661], [6.741, 5.008, 17.364], [5.299, 6.819, 22.247], [6.759, 8.702, 17.173], [2.633, 5.071, 21.145], [9.498, 3.393, 18.359], [9.573, 6.779, 18.549], [4.305, 6.842, 18.54], [6.765, 3.32, 20.858], [0.051, 6.82, 22.243], [0.456, 6.842, 17.05], [8.507, 2.543, 13.013], [8.282, 1.579, 18.957], [0.146, 8.603, 18.829], [9.291, 3.318, 20.664], [1.565, 5.074, 17.166], [0.807, 10.169, 14.861], [7.881, 5.07, 21.147], [4.264, 10.316, 18.499], [9.294, 10.318, 20.663], [1.195, 5.07, 22.669], [5.381, 8.645, 18.788], [9.422, 10.299, 18.432], [1.194, 1.568, 22.674], [6.451, 8.571, 22.673], [6.768, 10.319, 20.855], [5.294, 3.32, 22.245], [5.77, 6.828, 17.105], [5.37, 1.563, 18.633], [6.77, 6.821, 20.861], [5.302, 10.318, 22.246], [1.518, 10.32, 20.859], [4.044, 10.316, 20.664], [1.994, 8.674, 15.214], [9.294, 6.821, 20.661], [5.396, 5.054, 18.888], [2.637, 8.571, 21.147], [2.63, 1.57, 21.148], [2.892, 1.561, 19.126], [10.489, 3.91, 16.552], [1.52, 6.821, 20.853], [7.39, 8.136, 15.259], [0.045, 3.318, 22.247], [0.332, 1.604, 18.237], [7.886, 8.57, 21.148], [1.201, 8.568, 22.67], [2.883, 8.632, 18.962], [6.546, 0.996, 12.55], [0.152, 4.542, 14.193], [5.317, 3.915, 10.228], [2.893, 5.047, 18.903], [5.444, 10.234, 16.802], [5.492, 9.858, 13.198], [2.844, 6.853, 14.111], [9.384, 6.288, 14.393], [0.37, 3.116, 12.527], [1.943, 5.183, 15.169], [2.498, 3.012, 17.237]]}, "structure_after_r2SCAN": {"cell_angstrom": [10.5, 10.5, 28.0], "elements": "Si O Si O O O O O O Si O O Si O O O Si O O O Si O O O Si O O O O O Si O Si Si Si Si Si Si O O O O O Si Si O O O Si O O Si O Si Si O O Si O Si O O O O Si O O O O O Si O O Hf O O O O O O O O Hf Hf O Hf O O Hf O O O O O O O O O Hf Hf Hf Hf Hf Hf Hf O Hf O O O O O Hf Hf Hf Hf O O O Hf O O O Hf O O O Hf O O O O O Hf Hf O O O O Hf O Hf O O O Y Po O O Po Y O O O O", "tags": "00101001100001000111111100000101000011100011011011010110011001000110111021122122111211212121211222121211122111121121221122221122221212211212122111111111111", "positions_angstrom": [[4.132, 8.754, 6.027], [2.688, 8.373, 5.326], [10.591, 9.778, 11.983], [7.721, 10.191, 6.389], [10.488, 8.362, 11.192], [3.812, 10.216, 6.635], [1.936, 1.716, 6.146], [3.66, 10.059, 10.171], [5.825, 9.092, 11.145], [5.612, 3.394, 6.739], [0.353, 2.418, 8.236], [10.269, 0.332, 6.742], [8.254, 7.881, 8.563], [9.229, 2.891, 10.388], [8.756, 3.938, 7.998], [3.432, 5.638, 8.446], [9.342, 2.672, 8.829], [5.0, 1.918, 10.251], [3.882, 8.405, 12.494], [2.582, 1.716, 11.123], [1.963, 1.533, 17.375], [7.217, 4.673, 10.133], [10.043, 0.656, 11.312], [1.314, 6.41, 9.983], [0.407, 1.832, 6.697], [3.043, 1.366, 8.415], [9.001, 9.326, 8.546], [4.945, 4.82, 6.316], [0.233, 7.231, 5.647], [4.677, 5.546, 13.254], [9.237, 6.753, 6.085], [3.699, 7.57, 9.96], [8.638, 3.799, 6.371], [2.546, 6.866, 9.07], [3.883, 5.871, 6.891], [1.753, 7.31, 6.173], [0.402, 6.758, 11.301], [7.146, 2.129, 13.197], [1.242, 6.348, 12.593], [9.83, 2.774, 5.87], [2.514, 5.866, 5.995], [5.71, 3.415, 8.343], [1.885, 1.398, 13.956], [2.585, 0.938, 12.575], [7.04, 8.724, 6.169], [6.327, 3.534, 12.73], [6.771, 1.63, 14.661], [8.46, 1.379, 8.351], [6.186, 5.119, 13.276], [1.7, 10.044, 12.303], [4.424, 7.41, 6.915], [7.954, 5.946, 10.906], [5.634, 8.903, 5.365], [8.095, 6.673, 14.82], [9.84, 2.241, 11.749], [9.16, 6.843, 7.708], [8.917, 5.226, 5.658], [3.57, 1.145, 9.952], [7.83, 7.271, 9.98], [3.354, 1.25, 6.847], [6.888, 8.104, 7.691], [9.546, 5.818, 11.181], [7.098, 3.296, 6.074], [4.581, 2.198, 6.335], [8.854, 0.055, 7.501], [9.978, 9.701, 13.471], [4.15, 0.636, 12.908], [1.863, 7.658, 7.792], [7.061, 6.065, 12.249], [6.998, 5.328, 14.694], [4.226, 8.736, 10.942], [8.114, 7.74, 5.423], [9.34, 1.485, 22.169], [6.856, 1.535, 16.708], [8.307, 6.561, 16.47], [6.531, 1.482, 22.219], [9.341, 4.987, 22.166], [0.237, 4.951, 18.424], [1.601, 3.234, 20.407], [4.097, 8.483, 22.17], [8.182, 8.448, 18.414], [8.018, 3.224, 16.625], [1.611, 8.354, 16.953], [0.136, 10.232, 21.796], [8.19, 5.001, 18.506], [4.298, 3.276, 18.1], [4.092, 1.49, 22.165], [0.093, 9.807, 16.333], [7.969, 1.484, 20.696], [8.004, 10.302, 16.624], [4.132, 6.733, 20.21], [2.512, 0.149, 16.677], [9.347, 8.485, 22.17], [5.507, 3.36, 16.503], [3.031, 6.783, 16.566], [4.088, 4.987, 22.17], [6.53, 4.983, 22.22], [4.126, 3.24, 20.21], [6.795, 4.92, 16.936], [5.386, 6.734, 21.796], [6.812, 8.572, 16.773], [2.72, 4.985, 20.694], [9.563, 3.308, 17.928], [9.622, 6.689, 18.124], [4.36, 6.745, 18.101], [6.852, 3.234, 20.406], [0.138, 6.734, 21.791], [0.492, 6.728, 16.62], [8.72, 2.464, 12.958], [8.338, 1.491, 18.49], [0.206, 8.481, 18.451], [9.378, 3.233, 20.212], [1.636, 4.977, 16.8], [0.995, 10.201, 14.635], [7.968, 4.984, 20.696], [4.319, 10.213, 18.031], [9.38, 10.232, 20.212], [1.282, 4.984, 22.217], [5.46, 8.554, 18.356], [9.466, 10.182, 18.025], [1.281, 1.483, 22.223], [6.538, 8.485, 22.221], [6.855, 10.233, 20.404], [5.381, 3.234, 21.794], [5.768, 6.724, 16.654], [5.438, 1.452, 18.199], [6.856, 6.735, 20.409], [5.388, 10.232, 21.794], [1.605, 10.234, 20.408], [4.131, 10.231, 20.213], [2.054, 8.61, 14.893], [9.381, 6.735, 20.21], [5.467, 4.962, 18.458], [2.724, 8.485, 20.696], [2.717, 1.484, 20.696], [2.97, 1.445, 18.664], [10.527, 3.834, 16.154], [1.607, 6.736, 20.402], [7.258, 8.06, 14.725], [0.132, 3.233, 21.796], [0.4, 1.541, 17.815], [7.973, 8.484, 20.697], [1.288, 8.482, 22.219], [2.964, 8.546, 18.492], [6.792, 0.896, 12.199], [0.193, 4.511, 13.903], [5.331, 3.921, 10.205], [2.982, 4.978, 18.469], [5.471, 10.092, 16.339], [5.729, 9.866, 13.054], [2.968, 6.757, 13.953], [9.361, 6.249, 14.01], [0.546, 3.1, 12.282], [2.031, 5.022, 14.827], [2.558, 2.956, 16.84]]}, "run_times": ["melt and quench of 2 cells with the learned potential PET-MAD, 64 runs (155 atoms): 2,011 to 4,575 s each on 4 vCPUs (AMD EPYC, Intel Xeon).", "r²SCAN relaxation, 128 runs (155 atoms): 317 to 1,698 s each on 16 vCPUs (AMD EPYC, Intel Xeon).", "HSE06 single point, 4 runs (155 atoms): 602 to 861 s each on 16 vCPUs (AMD EPYC)."]}